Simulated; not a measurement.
{"formula": "Pd6Pt3Cu", "space_group": "P2_1/m", "property": "electric field gradients and quadrupole couplings", "method": {"name": "r²SCAN", "program": "dft", "known_error": "In our tests on 74 crystals, none a known magnet or with a U, 83 quadrupole couplings lay typically 10% from the measured ones, but small ones can be far off, and in four salts with nearly degenerate d orbitals Fe's Mössbauer splittings were mostly 1.6 to 3 times too large."}, "notes": ["Spin–orbit coupling is left out, which can move the gradients at and beside Pt. In our tests it moved some heavy elements' by next to nothing, and Bi's in Bi₂Se₃ by over half.", "The gradients are those of the magnetic state, whose order, uneven filling of the orbitals or slight distortion can give a site a gradient or an asymmetry that the structure's symmetry forbids."], "caution": "Some of these results are doubtful; see the notes after them.", "values": {"sites": null}, "structure": {"cell": {"a": 8.668, "b": 3.9, "c": 8.693, "beta": 90.35}, "sites": [["Pd", "2e", 0.048, 0.25, 0.3945], ["Pd", "2e", 0.1479, 0.25, 0.7011], ["Pd", "2e", 0.2385, 0.25, 0.9986], ["Pd", "2e", 0.4473, 0.25, 0.6004], ["Pd", "2e", 0.6575, 0.25, 0.1974], ["Pd", "2e", 0.858, 0.25, 0.8101], ["Pt", "2e", 0.3491, 0.25, 0.2972], ["Pt", "2e", 0.5498, 0.25, 0.9002], ["Pt", "2e", 0.7514, 0.25, 0.5043], ["Cu", "2e", 0.9513, 0.25, 0.0983]], "relaxed_in": "r²SCAN", "starting_structure": "a calculated one from the Alexandria database"}, "ground_state": {"method": "r²SCAN", "program": "dft", "energy_above_hull_meV_per_atom": 21, "magnetic_order": "ferromagnetic", "kind_of_order_is_decided_in_this_method": false}, "notes_on_the_results": {"notes": ["The gradients are for atoms at rest. Vzz is the tensor's principal value of largest size, in 10²¹ V/m², and η its asymmetry. A site's number counts its element's sites in the structure's order. None is given as a value, since a gradient at Pt didn't settle.", "The gradient at Pt1 didn't settle, since its Vzz of about −0.62 changes by 0.28 on a coarser mesh of k-points.", "The gradient at Pt2 didn't settle, since its Vzz of about −0.32 changes by 0.15 on a coarser mesh of k-points.", "At Pt3, Vzz = −1.22 at 26° to its shortest bond (to Pd) and η = 0.86. A coarser mesh of k-points changes it by 20%.", "By Löwdin's projections, Pt3's d orbitals hold 8.97 electrons, and dxy + dx²−y² − (dxz + dyz)/2 − dz² is 0.00, with z along the axis of Vzz. These counts move charge from anions to cations, so they compare only between sites with like neighbours, and to about 0.03 electron. A positive imbalance makes Vzz more positive, but uneven p orbitals, which aren't counted, often outweigh it.", "Vzz at other sites: Pd1 −1.60, Pd2 +0.94 (with η = 0.85, so of unsure sign), Pd3 +0.91, Pd4 +2.03, Pd5 −1.50 (with η = 1.00, so of unsure sign), Pd6 +0.89, Cu +0.47.", "At another element's site that isn't called unsure, a coarser mesh of k-points may change the gradient by up to a quarter, or by 0.04 × 10²¹ V/m² where it is small.", "The remaining notes are on the crystal's structure and ground state.", "The magnetic order is undecided, since the lowest states are too close to rank with confidence. DFT often gives a metal weak moments that the real one lacks, so this one's may not be real."]}, "run_times": {"this_property": ["r²SCAN single point with electric field gradients (20 atoms, 640 k-points, spin-polarised, 800 eV cutoff): 12 min on 32 vCPUs (Intel Xeon).", "r²SCAN single point with electric field gradients (20 atoms, 288 k-points, spin-polarised, 800 eV cutoff): 7.7 min on 16 vCPUs (Intel Xeon).", "r²SCAN single point (20 atoms, 288 k-points, spin-polarised): 1.9 min on 16 vCPUs (AMD EPYC).", "Together these used 8.8 vCPU-hours."]}}